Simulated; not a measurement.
{"formula": "Th2S5", "space_group": "Pbcn", "property": "spin–orbit splittings at the band edges", "method": {"name": "r²SCAN with spin–orbit coupling", "program": "dft", "known_error": "In our tests on 11 semiconductors with no atom heavier than tellurium, r²SCAN's split-off energies were typically 5% under the measured ones (in Carrier and Wei, arXiv:cond-mat/0403409), while its gaps are usually too narrow, and its spin splittings have had only one test against measurement (Sakano et al., arXiv:1205.3005)."}, "notes": ["The bands, and so the gap, were made self-consistent with spin–orbit coupling, with no atom moved.", "The crystal has an inversion, which with time reversal keeps every level twofold, so no band's spins are split.", "Coordinates of k are in the reciprocal axes of the conventional cell.", "The remaining notes are on the crystal's structure and ground state.", "The gap in r²SCAN is typically 20 to 30% too narrow, by our tests."], "structure": {"cell": {"a": 7.646, "b": 10.226, "c": 7.686}, "sites": [["Th", "8d", 0.2325, 0.1461, 0.0203], ["S", "4c", 0, 0.7517, 0.25], ["S", "8d", 0.0978, 0.3986, 0.1506], ["S", "8d", 0.1381, 0.1082, 0.389]], "relaxed_in": "r²SCAN", "starting_structure": "a calculated one from the Materials Project"}, "values": {"r²SCAN_gap_without_the_coupling_eV": 2.1, "r²SCAN_gap_with_the_coupling_eV": 2.12, "valence_top_at": "near k = (0.48, 0.5, 0)", "conduction_bottom_at": "zone-boundary point k = (0, 0, 0.5)", "valence_spin_splitting_meV": 0, "valence_spin_splitting_coefficient_α_eV_Å": 0, "conduction_spin_splitting_meV": 0, "conduction_spin_splitting_coefficient_α_eV_Å": 0}, "ground_state": {"method": "r²SCAN", "program": "dft", "energy_above_hull_meV_per_atom": 0, "magnetic_order": "none"}, "notes_on_the_results": {"notes": ["Without the coupling, neither edge is a threefold level that lies clear of the other bands, so no split-off energy is given."]}, "run_times": {"this_property": ["r²SCAN+SOC single point with band energies (28 atoms, 3×3×3 k-mesh, with a search for the band edges over many further k-points): 5.0 min on 16 vCPUs (AMD EPYC)."]}}